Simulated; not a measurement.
{"formula": "V5MoRu2", "space_group": "I4/mmm", "property": "plasma frequency and Fermi velocity", "method": {"name": "r²SCAN", "program": "The DFT code and BoltzTraP2 26.3.1", "known_error": "In our tests on 28 metals, its plasma frequencies missed the measured ones by 13% in the median and were mostly too high, most of all in the magnets Fe and FeSn, at 1.7 and 2.6 times the measured."}, "notes": ["BoltzTraP2 interpolated the bands from 453 irreducible k-points. The sums over the Fermi surface are at 300 K, without spin–orbit coupling. The plasma frequency is Drude's, unscreened. All electrons are taken to have one mean free path λ, which isn't calculated. Correlations that make electrons heavier are left out."], "values": {"plasma_frequency_eV": 5.31, "rms_fermi_velocity_1e5_m_per_s": 4.62, "resistivity_times_mean_free_path_1e-16_ohm_m2": 9.01, "lowest_plasma_frequency_eV": 5.28, "highest_plasma_frequency_eV": 5.38, "resistivity_times_mean_free_path_along_best_axis_1e-16_ohm_m2": 8.54, "resistivity_times_mean_free_path_along_worst_axis_1e-16_ohm_m2": 9.26}, "structure": {"cell": {"a": 6.005, "c": 5.975}, "sites": [["V", "2a", 0, 0, 0], ["V", "8f", 0.25, 0.25, 0.25], ["Mo", "2b", 0, 0, 0.5], ["Ru", "4c", 0, 0.5, 0]], "relaxed_in": "r²SCAN", "starting_structure": "a calculated one from the Alexandria database"}, "ground_state": {"method": "r²SCAN", "program": "dft", "energy_above_hull_meV_per_atom": 5, "magnetic_order": "none"}, "notes_on_the_results": {"notes": ["The plasma frequency is 5.28 eV in the ab plane and 5.38 along c, with a root mean square of 5.31. On their own k-mesh, these sums have 0.68 states per eV and atom at the Fermi level.", "The resistivity times λ is 9.26 × 10⁻¹⁶ Ω m² in the ab plane and 8.54 along c, with a harmonic mean of 9.01."]}, "run_times": {"this_property": ["r²SCAN single point with band energies, 2 runs (8 atoms, 8×8×8 k-mesh): 13 s (bands at 75 k-points) and 18 s (bands at 180 k-points) on 4 vCPUs (AMD EPYC).", "r²SCAN single point with band energies, 3 runs (8 atoms, 8×8×8 k-mesh): from 10 s (bands at 453 k-points) to 11 s (bands at 320 k-points) on 16 vCPUs (AMD EPYC), summing to 31 s.", "BoltzTraP2, band interpolation and Boltzmann transport, 3 runs (8 atoms, 13 bands): from 8 s (75 irreducible k-points) to 9 s (453 irreducible k-points) on 4 vCPUs (AMD EPYC), summing to 26 s.", "Together these used 12 vCPU-minutes."]}}